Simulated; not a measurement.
{"formula": "CsNaRuCl6", "space_group": "C2", "property": "refractive index and optical absorption", "method": {"name": "r²SCAN+rVV10 by independent particles, moved to HSE06's gap, without excitons, local fields, phonons or spin–orbit coupling", "program": "dft", "known_error": "We have no test on magnets, and in our tests on 54 other crystals with direct gaps over 1.2 eV, it missed the refractive index measured below the gap by 3% on average."}, "notes": ["The onsets share the error of HSE06's gap. In our one test on a magnet of a 4d or 5d metal HSE06's gap was about 2 eV wider than the measured one, and in 44 magnetic insulators of 3d metals it missed by 0.7 eV on average.", "The remaining notes are on the crystal's structure and ground state.", "Without a U, the gap in r²SCAN+rVV10 of a compound with moments on an open d shell can be several times too narrow.", "r²SCAN+rVV10 can choose the wrong magnetic order, or give one to a crystal that really has none."], "caution": "Some of these results are doubtful; see the notes after them.", "structure": {"cell": {"a": 6.935, "b": 11.113, "c": 7.461, "beta": 92.14}, "sites": [["Cs", "2a", 0, 0, 0], ["Na", "2b", 0, 0.6847, 0.5], ["Ru", "2b", 0, 0.3326, 0.5], ["Cl", "4c", 0.1499, 0.4833, 0.6718], ["Cl", "4c", 0.1609, 0.1884, 0.6758], ["Cl", "4c", 0.2458, 0.8269, 0.7007]], "relaxed_in": "r²SCAN+rVV10", "starting_structure": "a calculated one from the Alexandria database"}, "values": {"refractive_index_at_long_wavelengths": 1.79, "electronic_permittivity": 3.21, "refractive_index_at_589_nm": 1.85, "refractive_index_at_589_nm_by_polarisation": {"at 12° from c": 1.79, "at 14° from a": 1.85, "along b": 1.91}, "birefringence_at_long_wavelengths": 0.036, "birefringence_at_589_nm": 0.121, "abbe_number": null, "onset_of_direct_absorption_at_1_per_μm_eV": 1.93, "onset_above_band_gap_eV": 0.04, "onset_of_direct_absorption_at_10_per_μm_eV": 3.07, "direct_absorption_at_589_nm_per_μm": 0.25, "efficiency_of_an_ideal_solar_cell_0.5_μm_thick_by_direct_absorption_percent": 9.3}, "ground_state": {"method": "r²SCAN+rVV10", "program": "dft", "energy_above_hull_meV_per_atom": 82, "magnetic_order": "antiferromagnetic"}, "notes_on_the_results": {"notes": ["Every transition is moved up by 1.39 eV, which makes the least direct gap 1.89 eV, as in HSE06. That is also its band gap.", "The transition across r²SCAN+rVV10's least direct gap is forbidden or nearly so: its Kane energy 2|p|²/m is under 0.01 eV. No transition at that point up to 3.0 eV higher has a mean Kane energy of 1 eV.", "Some polarisation reaches 1 per μm at 1.90 eV, and each has done so by 2.51 eV. But they don't all reach it at once until 3.25 eV.", "Up to 9 eV, the mean ε₂, smoothed by 0.1 eV, has 6 peaks, of which the lowest in energy and the most prominent are 0.17 at 2.6 eV, 3.7 at 3.9 eV, 3.3 at 5.4 eV and 4.6 at 6.8 eV.", "Light of 589 nm lies above the direct gap, so the index there is the real part of a complex one, which we haven't tested and which can change fast with the wavelength. The mean index rises by 0.0609 from 656 to 486 nm, for an Abbe number of 14.0, which doesn't count, since the crystal absorbs at or near those wavelengths.", "Sunlight (AM1.5G) offers 17.1 mA/cm² above the band gap of 1.89 eV, of which a film 500 nm thick on a mirror, with no reflection at its front, absorbs 6.4. With only the radiative loss of a perfect absorber with that gap, a film's efficiency would be 9.3%. That is as uncertain as the absorption near the edge.", "The shift exceeds the gap that it corrects, so the strength of the absorption near the edge is uncertain. Where that absorption is strong, the index is uncertain too, even at long wavelengths. In a magnet one shift for all transitions is crude, and those within an ion's own shell, which colour many such crystals, are missing.", "The remaining notes are on the crystal's structure and ground state.", "The crystal's relaxation began in space group P312 with 9 atoms in the primitive cell, and didn't keep that symmetry.", "The ground state leaves out spin–orbit coupling, which is strong on Ru, and can change or remove the moments, and with them the order and any gap."]}, "run_times": {"this_property": ["HSE06 single point with band energies (18 atoms, 12 k-points, bands at 6 k-points, spin-polarised): 88 s on 16 vCPUs (Intel Xeon).", "r²SCAN+rVV10 single point with independent-particle optics (18 atoms, 72 k-points, 186 bands, k·p interpolation between the k-points, spin-polarised): 3.2 min on 16 vCPUs (Intel Xeon).", "r²SCAN+rVV10 single point with independent-particle optics (18 atoms, 72 k-points, 1 k-point for the optics, 40 empty bands, spin-polarised): 1.9 min on 16 vCPUs (Intel Xeon).", "Together these used 1.8 vCPU-hours."]}}